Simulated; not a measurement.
{"formula": "LiZnSb", "space_group": "P6_3mc", "property": "effective masses", "method": {"name": "r²SCAN without spin–orbit coupling or phonons, as the bare bands' conductivity masses, averaged over each edge's carriers at 300 K", "program": "The DFT code and BoltzTraP2 26.3.1", "known_error": "In our tests against HSE06 with spin–orbit coupling, r²SCAN's mean masses were 8% off for the electrons of 12 semiconductors and 13% off for the holes of nine, which were mostly too light."}, "notes": ["A carrier's mass is the harmonic mean over directions.", "The distance to the next band is the least at one k-point, among the states within 0.1 eV of the edge.", "Spin–orbit coupling on its heavy atoms can change the masses markedly.", "The remaining notes are on the crystal's structure and ground state.", "With spin–orbit coupling a gap in r²SCAN is usually too narrow, so it needn't be nearer the real one than the gap without."], "caution": "Some of these results are doubtful; see the notes after them.", "structure": {"cell": {"a": 4.42, "c": 7.171}, "sites": [["Li", "2a", 0, 0, 0], ["Zn", "2b", "1/3", "2/3", 0.167], ["Sb", "2b", "1/3", "2/3", 0.7844]], "relaxed_in": "r²SCAN", "starting_structure": "a calculated one from the Materials Project"}, "values": {"electron_mass_mₑ": 0.29, "electron_masses_by_direction_mₑ": {"in the ab plane": 0.22, "along c": 0.74}, "electron_density_of_states_mass_mₑ": 0.93, "effective_density_of_conduction_states_at_300_K_per_cm3": 2.2e+19, "conduction_bottom_at": "Γ", "distance_to_the_next_conduction_band_eV": 0.16, "hole_mass_mₑ": 0.24, "hole_masses_by_direction_mₑ": {"in the ab plane": 0.73, "along c": 0.1}, "hole_density_of_states_mass_mₑ": 0.5, "effective_density_of_valence_states_at_300_K_per_cm3": 8.7e+18, "valence_top_at": "Γ", "distance_to_the_next_valence_band_eV": 0.02}, "ground_state": {"method": "r²SCAN", "program": "dft", "energy_above_hull_meV_per_atom": 0, "magnetic_order": "none"}, "notes_on_the_results": {"notes": ["HSE06 puts the conduction bottom at M, so the electrons' masses may differ from these.", "The remaining notes are on the crystal's structure and ground state.", "Without spin–orbit coupling, a narrow gap in r²SCAN of a compound of Sb, Te, Hg or Tl can be too wide as well as too narrow."]}, "run_times": {"this_property": ["r²SCAN single point with band energies, 5 runs (6 atoms, 245 k-points): from 7 s (bands at 1 k-point) to 23 s (bands at 200 k-points) on 4 vCPUs (AMD EPYC), summing to 72 s.", "r²SCAN single point with band energies, 2 runs (6 atoms, 245 k-points, bands at 320 k-points): 7 to 8 s each on 16 vCPUs (AMD EPYC).", "BoltzTraP2, band interpolation and Boltzmann transport (6 atoms, 5 bands, 722 irreducible k-points): 43 s on 4 vCPUs (Intel Xeon).", "Together these used 12 vCPU-minutes."]}}